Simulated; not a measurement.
{"formula": "K3Sm(PO4)2", "space_group": "P2_1/m", "property": "phonon spectrum", "method": {"name": "harmonic phonons by finite displacements in r²SCAN", "program": "Our DFT code for the forces and phonopy 4.13 for the interpolation, with our own scripts for the force constants and sums", "known_error": "In our tests of r²SCAN, 11 of 136 crystals with a measured structure had an imaginary mode, and in 7 crystals whose lowest mode was at 20i to 73i cm⁻¹, VASP's lay within 9 cm⁻¹ of it."}, "notes": ["The force constants are from frozen waves at 8 distinct wavevectors, on a superlattice that is at least 11 Å across.", "The LO–TO splitting is from Born charges and ε∞ found by perturbation theory in our DFT code with r²SCAN.", "The optical frequencies at Γ are without the shift of the longitudinal modes.", "The zone's boundary is listed only where a wave doubles the cell.", "The dispersion's lines are in the reciprocal axes of the conventional cell, and run from Γ up to the wave that doubles the primitive cell. A point with * is interpolated, which is least sure for the lowest branches, and can make a real mode imaginary. At ζ = 0 the longitudinal modes have their shift for that direction.", "A negative frequency is an imaginary one.", "Wavevectors q are in the reciprocal axes of the conventional cell.", "Our tests of these vibrations against measurement had no crystal with a partly filled 4f shell in the core.", "The remaining notes are on the crystal's structure and ground state.", "Sm is calculated as trivalent, with its 4f electrons held in the core, so their moment and levels are left out. Its PAW file is pslibrary's, regenerated with an added f projector that was set by agreement with VASP.", "Sm's empty 4f level may really lie below the conduction band, and narrow the gap.", "The gap in r²SCAN is usually too narrow, unless a real 4f level lies inside it."], "caution": "Some of these results are doubtful; see the notes after them.", "values": {"has_imaginary_modes": true, "most_imaginary_frequency_cm-1": -39, "most_imaginary_at": "Γ", "highest_frequency_cm-1": 1126, "optical_frequencies_at_gamma_cm-1": [-39, 73, 81, 91, 97, 98, 101, 108, 111, 112, 116, 117, 123, 124, 130, 135, 139, 144, 147, 151, 153, 154, 162, 166, 172, 173, 178, 181, 183, 184, 185, 187, 188, 201, 203, 210, 210, 211, 222, 223, 232, 233, 241, 242, 244, 388, 402, 407, 409, 410, 420, 445, 459, 534, 540, 554, 554, 564, 566, 572, 578, 579, 583, 593, 607, 932, 934, 963, 969, 977, 978, 992, 1007, 1009, 1010, 1022, 1040, 1053, 1072, 1101, 1103], "highest_longitudinal_frequency_at_gamma_cm-1": 1126, "frequencies_at_zone_boundary_cm-1": {"q = (0, 0, 1/2)": [-35, 28, 48, 53, 71, 91, 98, 98, 99, 102, 110, 110, 114, 114, 121, 122, 124, 124, 129, 140, 142, 150, 150, 152, 152, 164, 165, 171, 171, 174, 176, 186, 186, 189, 189, 190, 202, 203, 207, 209, 216, 221, 223, 233, 236, 240, 275, 284, 389, 402, 408, 411, 412, 419, 444, 459, 534, 540, 554, 555, 566, 568, 574, 578, 583, 584, 598, 609, 931, 934, 963, 969, 977, 978, 995, 1009, 1010, 1021, 1039, 1048, 1076, 1100, 1101, 1109], "q = (1/2, 0, 0)": [-29, 40, 50, 77, 78, 80, 86, 92, 93, 96, 108, 113, 115, 121, 122, 125, 134, 139, 139, 142, 142, 147, 152, 155, 159, 160, 164, 168, 169, 173, 179, 185, 185, 186, 187, 196, 199, 200, 207, 212, 216, 222, 232, 233, 241, 243, 247, 261, 390, 403, 405, 408, 416, 418, 440, 463, 536, 546, 549, 553, 564, 566, 568, 580, 581, 581, 604, 609, 932, 934, 965, 969, 977, 978, 992, 1006, 1010, 1010, 1026, 1062, 1062, 1074, 1119, 1119], "q = (1/2, 0, 1/2)": [-22, 50, 65, 71, 80, 85, 85, 86, 96, 100, 114, 117, 119, 125, 125, 125, 127, 133, 135, 140, 144, 146, 148, 158, 158, 167, 168, 170, 170, 173, 175, 178, 184, 186, 188, 192, 200, 203, 207, 213, 216, 217, 232, 236, 239, 241, 245, 266, 391, 404, 406, 410, 416, 419, 441, 463, 536, 545, 549, 553, 560, 564, 574, 580, 581, 585, 602, 606, 932, 934, 965, 968, 977, 978, 991, 1010, 1010, 1024, 1037, 1054, 1064, 1071, 1110, 1122], "q = (0, 1/2, 0)": [65, 65, 73, 73, 90, 90, 102, 102, 107, 107, 115, 115, 118, 118, 123, 123, 133, 133, 142, 142, 150, 150, 155, 155, 159, 159, 169, 169, 176, 176, 181, 181, 191, 191, 197, 197, 201, 201, 208, 208, 219, 219, 227, 227, 241, 241, 254, 254, 396, 396, 413, 413, 417, 417, 449, 449, 546, 546, 549, 549, 563, 563, 573, 573, 590, 590, 600, 600, 931, 931, 964, 964, 987, 987, 1005, 1005, 1021, 1021, 1040, 1040, 1078, 1078, 1105, 1105], "q = (0, 1/2, 1/2)": [70, 70, 77, 77, 86, 86, 95, 95, 105, 105, 111, 111, 116, 116, 124, 124, 132, 132, 141, 141, 147, 147, 154, 154, 159, 159, 168, 168, 180, 180, 183, 183, 187, 187, 196, 196, 200, 200, 213, 213, 215, 215, 231, 231, 247, 247, 255, 255, 397, 397, 411, 411, 419, 419, 448, 448, 546, 546, 547, 547, 563, 563, 575, 575, 593, 593, 598, 598, 931, 931, 964, 964, 986, 986, 1004, 1004, 1022, 1022, 1037, 1037, 1079, 1079, 1106, 1106], "q = (1/2, 1/2, 0)": [71, 71, 87, 87, 91, 91, 104, 104, 111, 111, 115, 115, 126, 126, 135, 135, 137, 137, 140, 140, 148, 148, 152, 152, 158, 158, 167, 167, 176, 176, 177, 177, 184, 184, 198, 198, 204, 204, 210, 210, 214, 214, 224, 224, 236, 236, 256, 256, 402, 402, 409, 409, 422, 422, 447, 447, 544, 544, 548, 548, 560, 560, 573, 573, 590, 590, 599, 599, 931, 931, 963, 963, 989, 989, 1000, 1000, 1031, 1031, 1042, 1042, 1076, 1076, 1099, 1099], "q = (1/2, 1/2, 1/2)": [75, 75, 89, 89, 92, 92, 93, 93, 112, 112, 113, 113, 123, 123, 133, 133, 138, 138, 140, 140, 148, 148, 152, 152, 160, 160, 162, 162, 170, 170, 177, 177, 192, 192, 196, 196, 199, 199, 208, 208, 218, 218, 226, 226, 240, 240, 258, 258, 403, 403, 409, 409, 422, 422, 447, 447, 543, 543, 548, 548, 559, 559, 575, 575, 592, 592, 596, 596, 931, 931, 963, 963, 987, 987, 1000, 1000, 1032, 1032, 1040, 1040, 1073, 1073, 1103, 1103]}, "dispersion_cm-1": {"(ζ, 0, 0)": {"ζ = 0": [-39, 0, 0, 0, 73, 81, 91, 97, 98, 101, 108, 111, 112, 116, 118, 123, 124, 130, 135, 139, 147, 147, 151, 154, 159, 162, 166, 172, 178, 181, 181, 183, 184, 185, 187, 191, 201, 205, 210, 210, 222, 223, 232, 233, 234, 242, 244, 278, 388, 402, 407, 409, 410, 420, 445, 459, 534, 547, 554, 554, 565, 566, 572, 578, 580, 583, 607, 608, 932, 934, 964, 969, 977, 978, 992, 1009, 1009, 1010, 1022, 1052, 1053, 1101, 1103, 1126], "ζ = 1/4*": [-34, 27, 31, 52, 80, 80, 84, 92, 97, 105, 106, 113, 114, 115, 119, 124, 127, 135, 140, 142, 144, 149, 153, 153, 156, 163, 165, 172, 173, 175, 178, 183, 184, 187, 189, 192, 198, 201, 209, 216, 218, 222, 231, 232, 239, 241, 245, 271, 389, 403, 404, 409, 414, 418, 442, 461, 535, 546, 552, 554, 565, 566, 569, 578, 581, 582, 605, 609, 932, 934, 964, 969, 977, 978, 992, 1007, 1009, 1010, 1024, 1056, 1057, 1087, 1112, 1124], "ζ = 1/2": [-29, 40, 50, 77, 78, 80, 86, 92, 93, 96, 108, 113, 115, 121, 122, 125, 134, 139, 139, 142, 142, 147, 152, 155, 159, 160, 164, 168, 169, 173, 179, 185, 185, 186, 187, 196, 199, 200, 207, 212, 216, 222, 232, 233, 241, 243, 247, 261, 390, 403, 405, 408, 416, 418, 440, 463, 536, 546, 549, 553, 564, 566, 568, 580, 581, 581, 604, 609, 932, 934, 965, 969, 977, 978, 992, 1006, 1010, 1010, 1026, 1062, 1062, 1074, 1119, 1119]}, "(0, ζ, 0)": {"ζ = 0": [0, 0, 0, 13, 73, 81, 91, 98, 101, 102, 111, 111, 112, 117, 122, 123, 124, 130, 135, 139, 144, 147, 151, 153, 154, 162, 166, 172, 173, 178, 181, 183, 185, 187, 188, 201, 202, 203, 210, 210, 211, 223, 228, 233, 241, 242, 244, 291, 389, 405, 407, 409, 410, 420, 445, 459, 540, 542, 554, 554, 564, 566, 572, 579, 583, 583, 593, 607, 932, 934, 963, 969, 978, 992, 995, 1007, 1010, 1022, 1040, 1053, 1072, 1097, 1101, 1103], "ζ = 1/4*": [33, 42, 63, 70, 83, 89, 94, 95, 103, 107, 110, 112, 115, 120, 123, 124, 128, 134, 140, 141, 143, 148, 151, 154, 156, 161, 163, 174, 174, 179, 183, 184, 187, 190, 194, 198, 200, 204, 208, 211, 213, 223, 227, 229, 231, 241, 249, 278, 393, 400, 407, 413, 414, 420, 444, 456, 541, 544, 552, 553, 564, 564, 571, 575, 588, 589, 594, 605, 931, 933, 962, 967, 984, 989, 1001, 1004, 1017, 1022, 1040, 1047, 1073, 1089, 1101, 1105], "ζ = 1/2": [65, 65, 73, 73, 90, 90, 102, 102, 107, 107, 115, 115, 118, 118, 123, 123, 133, 133, 142, 142, 150, 150, 155, 155, 159, 159, 169, 169, 176, 176, 181, 181, 191, 191, 197, 197, 201, 201, 208, 208, 219, 219, 227, 227, 241, 241, 254, 254, 396, 396, 413, 413, 417, 417, 449, 449, 546, 546, 549, 549, 563, 563, 573, 573, 590, 590, 600, 600, 931, 931, 964, 964, 987, 987, 1005, 1005, 1021, 1021, 1040, 1040, 1078, 1078, 1105, 1105]}, "(0, 0, ζ)": {"ζ = 0": [-39, 0, 0, 0, 73, 81, 91, 97, 98, 101, 108, 111, 112, 116, 118, 123, 124, 130, 135, 139, 145, 147, 151, 154, 162, 163, 166, 172, 173, 178, 181, 183, 184, 186, 187, 192, 201, 205, 210, 210, 222, 222, 232, 233, 240, 242, 244, 297, 388, 402, 408, 409, 410, 420, 445, 459, 534, 541, 554, 554, 566, 572, 573, 578, 583, 584, 598, 607, 932, 934, 963, 969, 977, 978, 992, 1009, 1010, 1022, 1037, 1053, 1072, 1101, 1101, 1108], "ζ = 1/4*": [-37, 18, 26, 53, 69, 76, 91, 98, 98, 103, 109, 112, 113, 119, 119, 123, 124, 128, 132, 140, 146, 149, 150, 151, 157, 164, 167, 169, 172, 177, 177, 184, 186, 187, 187, 192, 202, 203, 209, 211, 220, 221, 226, 232, 237, 241, 261, 293, 389, 402, 408, 410, 411, 419, 445, 459, 534, 540, 554, 555, 566, 570, 574, 578, 583, 584, 598, 608, 932, 934, 963, 969, 977, 978, 994, 1009, 1010, 1022, 1038, 1050, 1074, 1100, 1101, 1108], "ζ = 1/2": [-35, 28, 48, 53, 71, 91, 98, 98, 99, 102, 110, 110, 114, 114, 121, 122, 124, 124, 129, 140, 142, 150, 150, 152, 152, 164, 165, 171, 171, 174, 176, 186, 186, 189, 189, 190, 202, 203, 207, 209, 216, 221, 223, 233, 236, 240, 275, 284, 389, 402, 408, 411, 412, 419, 444, 459, 534, 540, 554, 555, 566, 568, 574, 578, 583, 584, 598, 609, 931, 934, 963, 969, 977, 978, 995, 1009, 1010, 1021, 1039, 1048, 1076, 1100, 1101, 1109]}}, "density_of_states": {"bin_width_cm-1": 100, "percent_of_modes": [10, 34, 13, 1, 8, 13, 1, 0, 0, 8, 9, 2], "percent_imaginary": 0.2}, "mean_frequency_cm-1": null, "zero_point_energy_meV_per_atom": null, "vibrational_entropy_J_per_K_mol_atoms": null, "isochoric_heat_capacity_J_per_K_mol_atoms": null}, "structure": {"cell": {"a": 7.409, "b": 5.638, "c": 9.476, "beta": 90.78}, "sites": [["K", "2e", 0.0069, 0.25, 0.1901], ["K", "2e", 0.2993, 0.25, 0.9176], ["K", "2e", 0.8639, 0.25, 0.5923], ["Sm", "2e", 0.5065, 0.25, 0.2914], ["P", "2e", 0.308, 0.25, 0.5738], ["P", "2e", 0.7333, 0.25, 0.9128], ["O", "2e", 0.2175, 0.25, 0.4254], ["O", "2e", 0.5132, 0.25, 0.5496], ["O", "2e", 0.6762, 0.25, 0.0692], ["O", "2e", 0.9381, 0.25, 0.8991], ["O", "4f", 0.2524, 0.0264, 0.6568], ["O", "4f", 0.3461, 0.5269, 0.1611]], "relaxed_in": "r²SCAN", "starting_structure": "a calculated one from the Materials Project"}, "ground_state": {"method": "r²SCAN", "program": "our DFT code", "energy_above_hull_meV_per_atom": 0, "magnetic_order_without_4f_moments": "none"}, "notes_on_the_results": {"notes": ["There are imaginary modes at 4 of the 8 wavevectors that were calculated. The lowest calculated mode is 39i cm⁻¹ at Γ. It has 73% of its kinetic energy on O and 14% on Sm, and moves the atoms mostly along b. O moves furthest. So the crystal would distort at 0 K, unless zero-point motion prevents it. Heat can make such a structure stable, which harmonic phonons can't show.", "The sums over the modes don't count as values, since they need every mode to be real. With every imaginary mode, which is 0.2% of all, taken as a real one of the same size, the sums over the zone give a mean frequency of 404 cm⁻¹, a zero-point energy of 75.2 meV per atom, and at 298 K an entropy of 21.9 and a heat capacity of 18.1 J/(K·mol of atoms). The lowest gap in the spectrum runs from 300 to 388 cm⁻¹."]}, "run_times": {"this_property": ["Our DFT code, r²SCAN single point (28 atoms, 32 k-points): 41 s on 4 vCPUs (Intel Xeon).", "Our DFT code, r²SCAN single point, 214 runs: from 7 s (28 atoms, 32 k-points) to 43 s (56 atoms, 16 k-points) on 16 vCPUs (AMD EPYC), summing to 67 min.", "Our DFT code, r²SCAN DFPT permittivity and Born charges with their ground state (28 atoms, 24 k-points): 2.5 min on 16 vCPUs (AMD EPYC).", "phonopy, phonon spectrum and thermal properties from given force constants (28 atoms): 9 s on 4 vCPUs (AMD EPYC).", "phonopy, phonon density of states from given force constants (28 atoms): 4 s on 4 vCPUs (AMD EPYC).", "phonopy, phonon dispersion from given force constants (28 atoms): 2 s on 4 vCPUs (AMD EPYC).", "Together these used 19 vCPU-hours."]}}